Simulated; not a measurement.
{"formula": "Na4Pa3TaN8", "space_group": "R-3m", "property": "refractive index and optical absorption", "method": {"name": "r²SCAN with spin–orbit coupling, by independent particles, with the shift that would give HSE06's gap without the coupling, and without excitons, local fields or phonons", "program": "dft", "known_error": "In our tests it missed 15 measured gaps of compounds of Tl, Pb or Bi by 0.4 eV on average, mostly too low, and eight refractive indices were 4% too high."}, "notes": ["Each transition is smeared by 0.1 eV, which limits how well an onset is placed.", "r²SCAN misplaces the f levels of Pa, so the transitions from or to them are unreliable.", "The remaining notes are on the crystal's structure and ground state.", "Few compounds of Pa have been made, so a missing competing phase is likelier than usual.", "The gap in r²SCAN is typically 20 to 30% too narrow, by our tests.", "With spin–orbit coupling a gap in r²SCAN is usually too narrow, so it needn't be nearer the real one than the gap without."], "values": {"refractive_index_at_long_wavelengths": 2.47, "electronic_permittivity": 6.11, "refractive_index_at_589_nm": 2.62, "refractive_index_at_589_nm_by_polarisation": {"across c": 2.79, "along c": 2.23}, "birefringence_at_long_wavelengths": 0.476, "birefringence_at_589_nm": 0.566, "abbe_number": null, "onset_of_direct_absorption_at_1_per_μm_eV": 3.09, "onset_above_band_gap_eV": 0.75, "onset_of_direct_absorption_at_10_per_μm_eV": 3.4, "direct_absorption_at_589_nm_per_μm": 0, "efficiency_of_an_ideal_solar_cell_0.5_μm_thick_by_direct_absorption_percent": 3.5}, "structure": {"cell": {"a": 6.911, "c": 16.937}, "sites": [["Na", "3a", 0, 0, 0], ["Na", "9e", 0.5, 0, 0], ["Pa", "9d", 0.5, 0, 0.5], ["Ta", "3b", 0, 0, 0.5], ["N", "6c", 0, 0, 0.2296], ["N", "18h", 0.1579, 0.8421, 0.5623]], "relaxed_in": "r²SCAN", "starting_structure": "a calculated one from the Alexandria database"}, "ground_state": {"method": "r²SCAN", "program": "dft", "energy_above_hull_meV_per_atom": 44, "magnetic_order": "none"}, "notes_on_the_results": {"notes": ["Every transition is moved up by 1.17 eV, which without the coupling would make the least direct gap 3.09 eV, as in HSE06. The coupling narrows r²SCAN's least direct gap by 0.40 eV, to 1.52 eV, which the shift makes 2.68 eV. It narrows r²SCAN's band gap by 0.42 eV, and the same change turns the 2.76 eV in HSE06 into 2.34 eV. The calculated cell is nearly 4 copies of a smaller one, whose bands it folds together, so the least direct gap here may be an indirect gap of that smaller cell.", "Direct absorption that is under 1 per μm, but can still matter in a thick piece, begins at the least direct gap of 2.68 eV.", "Some polarisation reaches 1 per μm at 3.05 eV, and at 3.31 eV all of them do, a spread of 0.25 eV. By axis, it is first reached at 3.05 eV across c and 3.31 eV along c.", "Up to 10 eV, the mean ε₂, smoothed by 0.1 eV, has a peak of 7.5 at 4.9 eV.", "The mean index rises by 0.1307 from 656 to 486 nm, for an Abbe number of 12.4, which doesn't count, since the crystal absorbs at or near those wavelengths.", "Sunlight (AM1.5G) offers 8.3 mA/cm² above the band gap of 2.34 eV, of which a film 500 nm thick on a mirror, with no reflection at its front, absorbs 1.9 by direct transitions. With only the radiative loss of a perfect absorber with that gap, a film's efficiency would be 3.5%. With so indirect a gap a real film also absorbs with a phonon's help, as silicon does, and could be far more efficient.", "Without the coupling, by the same functional and shift, absorption would reach 1 per μm at 3.26 eV, which is 0.50 eV above its band gap of 2.76 eV; the spread between polarisations would be 0.14 eV; the index at 589 nm would be 2.62; the Abbe number would be 13.2; a film's efficiency would be 2.3%."]}, "run_times": {"this_property": ["r²SCAN single point (16 atoms, 50 k-points): 11 s on 4 vCPUs (Intel Xeon).", "HSE06 single point with band energies (16 atoms, 50 k-points, bands at 2 k-points): 79 s on 16 vCPUs (Intel Xeon).", "r²SCAN+SOC single point with band energies (16 atoms, 50 k-points, with a search for the band edges over many further k-points): 15 s on 16 vCPUs (Intel Xeon).", "r²SCAN+SOC single point with independent-particle optics (16 atoms, 4×4×4 k-mesh, 16×16×16 k-mesh for the optics, 182 empty bands): 35 min on 32 vCPUs (Intel Xeon).", "r²SCAN single point with independent-particle optics (16 atoms, 4×4×4 k-mesh, 16×16×16 k-mesh for the optics, 155 bands): 81 s on 16 vCPUs (Intel Xeon).", "r²SCAN single point with independent-particle optics (16 atoms, 4×4×4 k-mesh, 155 bands, k·p interpolation between the k-points): 73 s on 4 vCPUs (Intel Xeon).", "Together these used 20 vCPU-hours."]}}